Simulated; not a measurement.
{"formula": "Sr2CuO2Br2", "space_group": "I4/mmm", "property": "relaxed structure and ground state", "method": {"name": "HSEsol", "program": "dft", "in_general": "The crystal is relaxed with density functional theory in a plane-wave PAW code, using HSEsol, a hybrid of PBEsol with a quarter of exact exchange at short range, with spin. DFT starts from a learned potential's guess (PET-MAD or PET-OMat) where that lies near the starting structure, and from the starting structure too where the guess goes far. A few collinear magnetic orders are tried wherever a moment survives, and the relaxation keeps the starting symmetry unless such an order lowers it. All this is at 0 K, for perfectly ordered crystals, without zero-point energy, spin–orbit coupling, a Hubbard U or long-range dispersion forces. Here r²SCAN relaxes each crystal first and searches its magnetic orders. HSEsol then relaxes it again on a coarser k-mesh, and its energy is corrected to the usual mesh by the change that r²SCAN shows between the two. In HSE06, where we tested it, that leaves an error of about 2 meV per atom in an insulator, and up to 20 in a metal. Where both functionals give a crystal no moments and a gap of over 0.15 eV, and r²SCAN shows that the coarser mesh displaces its structure, that is corrected in the same way.", "caveats": ["HSEsol keeps HSE06's screening length, which HSE06's authors chose partly by its agreement with 13 solids' measured band gaps, and this crystal may have been among them."]}, "values": {"volume_Å3_per_atom": 19.51, "density_g_per_cm3": 5.24, "formation_energy_eV_per_atom": -2.128, "band_gap_eV": 2.6, "least_direct_gap_eV": 3.25, "magnetic_order": "antiferromagnetic", "net_spin_moment_μB_per_formula_unit": 0.0, "largest_atomic_spin_moment_μB": 0.66}, "structure": {"cell": {"a": 3.938, "c": 17.615}, "sites": [["Sr", "4e", 0, 0, 0.4066], ["Cu", "2a", 0, 0, 0], ["O", "4c", 0, 0.5, 0], ["Br", "4e", 0, 0, 0.1734]], "relaxed_in": "HSEsol", "starting_structure": "a calculated one from the Materials Project", "before_relaxation": {"space_group": "I4/mmm", "cell": {"a": 3.994, "c": 18.932}, "sites": [["Sr", "4e", 0, 0, 0.4101], ["Cu", "2a", 0, 0, 0], ["O", "4c", 0, 0.5, 0], ["Br", "4e", 0, 0, 0.1679]]}}, "notes_on_the_results": {"notes": ["Relaxed Sr₂CuO₂Br₂: space group I4/mmm, 7 atoms in the primitive cell, 19.51 Å³ per atom, 5.24 g/cm³", "Neighbours: Sr has 4 O at 2.57 Å and 4 Br at 3.12 Å [SrO₄Br₄ square antiprism]. Cu has 4 O at 1.97 Å and 2 Br at 3.05 Å [CuO₄Br₂ octahedron, uneven bonds]. O has 2 Cu at 1.97 Å (180° apart) and 4 Sr at 2.57 Å. Br has 1 Cu at 3.05 Å and 4 Sr at 3.12 Å. The shortest Sr–Cu distance is 3.23 Å, Sr–Sr 3.29 Å and Cu–Cu 3.94 Å.", "The strongest bonds, judged by their lengths, form layers, and the shortest contact between those is Br–Br at 3.88 Å.", "Formation energy: −2.128 eV per atom, from fcc Sr (space group Fm-3m, ferromagnetic in the lowest state that our search found in HSEsol, unlike the real metal), fcc Cu (space group Fm-3m), O₂ molecules and solid Br₂ (space group Cmce).", "Magnetism: antiferromagnetic, with no net moment. Spins are opposed in all of the Cu–Cu pairs at 3.94 Å and in none at 5.57 Å. The spins form alternating (110) layers, 2.8 Å apart. The pairs that O bridges at over 140° are Cu–O–Cu at 3.94 Å (180°), all opposed. The moments within atomic spheres, whose radii are about 0.4 of each atom's shortest bond and so grow with it, are Cu ±0.66 μB. r²SCAN searched the magnetic orders from five collinear starts, and its best with opposed spins was then relaxed in HSEsol, as were parallel spins. In HSEsol it lies 179 meV per Cu below them. On HSEsol's own k-mesh, which can miss the band edges, the parallel state's gap is 0.47 eV, against this one's 2.60. In r²SCAN itself, the best order with opposed spins lies 78 meV per Cu below parallel spins. The parallel state has little or no gap there.", "r²SCAN had relaxed the crystal to 20.32 Å³ per atom.", "Band gap (HSEsol): 2.60 eV, indirect. The least direct gap is 3.25 eV. That is in the zone of the magnetic cell, which is twice as large as the crystal's primitive cell and folds its bands. On this structure r²SCAN's gap is 0.58 eV, and its least direct gap is 1.17 eV."]}, "run_times": {"this_calculation": ["r²SCAN single point, 10 runs: from 3 s (7 atoms, 128 k-points, light settings) to 24 s (7 atoms, 64 k-points, spin-polarised) on 4 vCPUs (AMD EPYC), summing to 2.9 min.", "r²SCAN single point, 7 runs (14 atoms, spin-polarised): from 14 s (189 k-points) to 2.9 min (336 k-points) on 16 vCPUs, summing to 5.7 min.", "r²SCAN relaxation, 5 runs (spin-polarised): from 32 s (7 atoms, 400 k-points, 8 steps) to 3.4 min (7 atoms, 675 k-points, 7 steps) on 16 vCPUs, summing to 8.1 min.", "r²SCAN relaxation, with its SCF unconverged, 3 runs (7 atoms, spin-polarised): from 26 s (400 k-points) to 78 s (675 k-points) on 16 vCPUs (AMD EPYC), summing to 2.5 min.", "HSEsol single point, 6 runs: from 2.2 min to 3.6 min (both of those: 14 atoms, 32 k-points, spin-polarised) on 16 vCPUs, summing to 19 min.", "PBEsol+U single point, 4 runs: from 2 s (7 atoms, 25 k-points) to 10 s (14 atoms, 15 k-points, spin-polarised) on 4 vCPUs (AMD EPYC), summing to 28 s.", "PBEsol+U search for the lowest filling of the orbitals (14 atoms, 15 k-points, spin-polarised, light settings): 4 s on 4 vCPUs (AMD EPYC).", "HSEsol relaxation, 2 runs (14 atoms, 32 k-points, spin-polarised): 15 min (7 steps) and 15 min (8 steps) on 16 vCPUs (Intel Xeon).", "r²SCAN single point with band energies, 2 runs (14 atoms, 189 k-points, spin-polarised): 18 s (bands at 40 k-points) and 29 s (bands at 101 k-points) on 16 vCPUs (AMD EPYC).", "HSEsol single point with band energies (14 atoms, 24 k-points, bands at 5 k-points, spin-polarised): 2.6 min on 16 vCPUs (AMD EPYC).", "Together these used 19 vCPU-hours."]}}